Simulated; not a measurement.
{"formula": "Sc3Ga5O12", "space_group": "Ia-3d", "property": "spin–orbit splittings at the band edges", "method": {"name": "r²SCAN with spin–orbit coupling", "program": "dft", "known_error": "In our tests on 11 semiconductors with no atom heavier than tellurium, r²SCAN's split-off energies were typically 5% under the measured ones (in Carrier and Wei, arXiv:cond-mat/0403409), while its gaps are usually too narrow, and its spin splittings have had only one test against measurement (Sakano et al., arXiv:1205.3005)."}, "notes": ["The bands, and so the gap, were made self-consistent with spin–orbit coupling, with no atom moved.", "The crystal has an inversion, which with time reversal keeps every level twofold, so no band's spins are split.", "The remaining notes are on the crystal's structure and ground state.", "The gap in r²SCAN is typically 20 to 30% too narrow, by our tests."], "values": {"r²SCAN_gap_without_the_coupling_eV": 4.23, "r²SCAN_gap_with_the_coupling_eV": 4.23, "valence_top_at": "Γ", "conduction_bottom_at": "Γ", "valence_spin_splitting_meV": 0, "valence_spin_splitting_coefficient_α_eV_Å": 0, "conduction_spin_splitting_meV": 0, "conduction_spin_splitting_coefficient_α_eV_Å": 0}, "structure": {"cell": {"a": 11.95}, "sites": [["Sc", "24c", 0.125, 0, 0.25], ["Ga", "16a", 0, 0, 0], ["Ga", "24d", 0.375, 0, 0.25], ["O", "96h", 0.0242, 0.0596, 0.6519]], "relaxed_in": "r²SCAN", "starting_structure": "a calculated one from the Alexandria database"}, "ground_state": {"method": "r²SCAN", "program": "dft", "energy_above_hull_meV_per_atom": 51, "magnetic_order": "none"}, "notes_on_the_results": {"notes": ["Without the coupling, the valence edge at Γ is a threefold level. With it, the second pair of levels there lies 3.9 meV lower than the first, and the third 3.9 meV lower. The closest fit to one threefold level has a split-off energy of 3.9 meV. That doesn't count as a value, since without the coupling another level lies only 77 meV beyond it, and may be among those pairs.", "Without the coupling, the conduction edge isn't a threefold level that lies clear of the other bands, so it gets no split-off energy."]}, "run_times": {"this_property": ["r²SCAN+SOC single point with band energies (80 atoms, 3×3×3 k-mesh, with a search for the band edges over many further k-points): 56 s on 16 vCPUs (AMD EPYC)."]}}